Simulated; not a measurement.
{"film": "amorphous In–Ga–Zn oxide (In:Ga:Zn = 4:1:1)", "defect": "an oxygen vacancy", "method": "Plane-wave PAW DFT in VASP 6.6.1, with the potentials In_d, Ga_d_GW, Zn, O and H, at 450 eV, in a periodic amorphous cell of about 72 metal atoms, made self-consistent at the one k-point (¼, ¼, ¼). Each run begins with a rough one in PBEsol, which in a charged cell gives a BRMIX warning, as it starts from neutral atoms. Every run is a single point at a structure that r²SCAN relaxed in our DFT code, in a cell that a learned potential had quenched. A defect's structure is a minimum from a search about one site. It needn't be the lowest there, nor its charge the stable one. The cell has one defect for about 100 O, and a uniform background cancels any charge. Its O are matched to the perfect film's by the least movement, which also names any vacant site, and a distance from the defect is from the nearest of that site and its H. The O K edge is the absorption of X-rays by one O's 1s electron, in the dipole approximation, as the mean of three polarisations. The cell is made self-consistent, without spin, with a whole 1s electron or half of one taken from that O and from the cell, in the meta-GGA r²SCAN or LAK. With that density held, the empty levels are found at four special k-points. A line's energy is its level, plus the cost in total energy of the whole hole in the same functional, plus one constant for each method, which puts crystalline ZnO's highest peak at 537.6 eV, the median of seven published spectra, which span 1.1 eV. Lines are Gaussians, 1 eV wide at half height, and there are no vibrations or excitations of a second electron. Everything is for 528 to 548 eV. The edge is where the cross-section first reaches 0.25 Mb, the mean energy is weighted by it, and a peak is a maximum that stands out by 3% of the highest. An initial-state shift is the depth of r²SCAN's 1s level with no hole, less the mean in the perfect cell. For that, the levels of the half of the atoms that lie furthest from the defect are aligned with the perfect cell's. The O is the hydroxyl's, or at a vacancy the one within 4 Å whose level the vacancy changes most, up or down. It's compared with the O at the same site of the perfect film. A film's spectrum would be the mean over all its O. In, Ga and Zn count as bonded to O within 2.65, 2.35 and 2.5 Å, and to H within 2.45, 2.2 and 2.25, and H to O within 1.3. Sites with no such form, which can be most of them, give no value. Two sites that lead to one form count once, and a quantity is over those that have it in all its methods.", "film's_making": "The film is modelled by 7 cubic, periodic and stoichiometric cells of 174 atoms, with no surface and no hydrogen of their own. A learned potential cooled each from a melt, at 10 K/ps from 1,900 to 700 K, at no pressure. 1 more of this film's cells was dropped for beginning to crystallise. r²SCAN relaxed the cells to zero pressure, though a cube keeps a shear stress of about 1 GPa, and aged them: it put a vacancy (neutral, and +2) or a proton at each O, or a hydride beside each metal atom, relaxed, undid that and relaxed again, and kept any form that was over 0.04 eV lower with no O–O or metal–metal bond. A wider search can still find lower ones. A sputtered or ALD film isn't made so, and its structure may differ.", "known_errors": "At three sites in r²SCAN with a whole hole, a 3×3×3 mesh in place of the four k-points changed the cross-section by 1% on average, and moved the edge and peaks by at most 0.1 eV, though a faint peak can come or go. No larger cell was tried, and no second code has repeated a spectrum.", "lab_check": "Six measured peaks of crystalline β-Ga₂O₃, In₂O₃ and Mg(OH)₂ were compared with our nearest ones. On the scale that we had fixed beforehand, from the highest peaks of ZnO and MgO, r²SCAN's with a whole hole were 1.0 eV off on average, or 30% of the peaks' spacing, which misses our bar of 15%. That matched different peaks of MgO, so after seeing the spectra we set the scale here on ZnO alone. On it the miss is 0.5 eV (15%) with a whole hole in either functional, which is no fresh test. Half a hole does as well on the oxides, but gives no separate first peak in the hydroxide. The heights weren't checked, and we found no measured spectrum of a film like these or of a defect.", "summary_of": "O K edges", "density_g/cm³": 6.37, "cells": 7, "the change from the perfect film in the edge of the most changed O within 4 Å at charge +2, in eV": {"values": 31, "how_many_of_those_are_of_a_form_that": {"leaves a lasting rearrangement of the film": 14, "lies over another that a wider search found at its site": 5}, "mean": {"r²SCAN, whole hole": -0.22, "r²SCAN, half a hole": -0.28, "LAK, whole hole": -0.25}, "standard_deviation": {"r²SCAN, whole hole": 0.34, "r²SCAN, half a hole": 0.35, "LAK, whole hole": 0.35}, "least": {"r²SCAN, whole hole": -1.38, "r²SCAN, half a hole": -1.23, "LAK, whole hole": -1.53}, "most": {"r²SCAN, whole hole": 0.4, "LAK, whole hole": 0.39}, "mean_by_the_atom's_neighbours,_or_for_a_hydroxyl's_H_by_its_O's": {"In2Ga (5 values)": {"r²SCAN, whole hole": -0.21, "r²SCAN, half a hole": -0.2, "LAK, whole hole": -0.25}, "In2GaZn (4 values)": {"r²SCAN, whole hole": -0.24, "r²SCAN, half a hole": -0.25}, "In3 (5 values)": {"r²SCAN, whole hole": -0.15, "r²SCAN, half a hole": -0.23, "LAK, whole hole": -0.18}, "In4 (6 values)": {"r²SCAN, whole hole": -0.15, "r²SCAN, half a hole": -0.21, "LAK, whole hole": -0.18}, "InGaZn (4 values)": {"r²SCAN, whole hole": -0.33, "r²SCAN, half a hole": -0.32, "LAK, whole hole": -0.33}}}, "the change from the perfect film in the edge of the most changed O within 4 Å at charge 0, in eV": {"values": 25, "how_many_of_those_are_of_a_form_that": {"relaxes to another structure in HSE06": 2, "is shallow in r²SCAN, and may ionise in a larger cell": 6, "leaves a lasting rearrangement of the film": 3, "lies over another that a wider search found at its site": 1}, "mean": {"r²SCAN, half a hole": -0.43, "LAK, whole hole": -0.3}, "standard_deviation": {"r²SCAN, whole hole": 0.33, "r²SCAN, half a hole": 0.38, "LAK, whole hole": 0.34}, "most": {"r²SCAN, whole hole": 0.5, "r²SCAN, half a hole": 0.43, "LAK, whole hole": 0.54}, "mean_by_the_atom's_neighbours,_or_for_a_hydroxyl's_H_by_its_O's": {"In2Ga (4 values)": {"r²SCAN, whole hole": -0.22, "r²SCAN, half a hole": -0.33, "LAK, whole hole": -0.21}, "In2Zn (3 values)": {"r²SCAN, whole hole": -0.5, "r²SCAN, half a hole": -0.63, "LAK, whole hole": -0.5}, "In3 (3 values)": {"r²SCAN, half a hole": -0.24}, "In3Zn (3 values)": {"r²SCAN, whole hole": -0.7, "LAK, whole hole": -0.74}, "In4 (6 values)": {"r²SCAN, half a hole": -0.51, "LAK, whole hole": -0.38}}}, "the change from the perfect film in the mean energy of the most changed O within 4 Å at charge +2, in eV": {"values": 31, "how_many_of_those_are_of_a_form_that": {"leaves a lasting rearrangement of the film": 14, "lies over another that a wider search found at its site": 5}, "mean": {"r²SCAN, whole hole": -0.12, "r²SCAN, half a hole": -0.19, "LAK, whole hole": -0.13}, "standard_deviation": {"r²SCAN, whole hole": 0.27, "r²SCAN, half a hole": 0.3, "LAK, whole hole": 0.26}, "least": {"r²SCAN, whole hole": -0.56, "r²SCAN, half a hole": -0.76, "LAK, whole hole": -0.59}, "most": {"r²SCAN, whole hole": 0.75, "r²SCAN, half a hole": 0.8, "LAK, whole hole": 0.73}, "mean_by_the_atom's_neighbours,_or_for_a_hydroxyl's_H_by_its_O's": {"In2Ga (5 values)": {"r²SCAN, whole hole": -0.13, "r²SCAN, half a hole": -0.21, "LAK, whole hole": -0.16}, "In2GaZn (4 values)": {"r²SCAN, whole hole": -0.21, "r²SCAN, half a hole": -0.27, "LAK, whole hole": -0.22}, "In3 (5 values)": {"r²SCAN, half a hole": -0.23, "LAK, whole hole": -0.16}, "In4 (6 values)": {"r²SCAN, whole hole": -0.19, "LAK, whole hole": -0.21}, "InGaZn (4 values)": {"r²SCAN, whole hole": 0.18, "r²SCAN, half a hole": 0.17, "LAK, whole hole": 0.16}}}, "the change from the perfect film in the mean energy of the most changed O within 4 Å at charge 0, in eV": {"values": 25, "how_many_of_those_are_of_a_form_that": {"relaxes to another structure in HSE06": 2, "is shallow in r²SCAN, and may ionise in a larger cell": 6, "leaves a lasting rearrangement of the film": 3, "lies over another that a wider search found at its site": 1}, "mean": {"r²SCAN, whole hole": -0.1, "r²SCAN, half a hole": -0.21, "LAK, whole hole": -0.1}, "standard_deviation": {"r²SCAN, whole hole": 0.18, "r²SCAN, half a hole": 0.18, "LAK, whole hole": 0.18}, "least": {"LAK, whole hole": -0.35}, "mean_by_the_atom's_neighbours,_or_for_a_hydroxyl's_H_by_its_O's": {"In2Ga (4 values)": {"r²SCAN, whole hole": -0.2, "LAK, whole hole": -0.19}, "In2Zn (3 values)": {"r²SCAN, whole hole": 0.03, "r²SCAN, half a hole": -0.05, "LAK, whole hole": 0.03}, "In3 (3 values)": {"r²SCAN, whole hole": -0.15, "r²SCAN, half a hole": -0.26, "LAK, whole hole": -0.15}, "In3Zn (3 values)": {"r²SCAN, whole hole": 0.02, "r²SCAN, half a hole": -0.13, "LAK, whole hole": 0.01}, "In4 (6 values)": {"r²SCAN, whole hole": -0.2, "r²SCAN, half a hole": -0.32, "LAK, whole hole": -0.2}}}, "the edge of the most changed O within 4 Å at charge +2, in eV": {"values": 31, "how_many_of_those_are_of_a_form_that": {"leaves a lasting rearrangement of the film": 14, "lies over another that a wider search found at its site": 5}, "mean": {"r²SCAN, whole hole": 531.52, "r²SCAN, half a hole": 531.36, "LAK, whole hole": 531.44}, "standard_deviation": {"r²SCAN, whole hole": 0.52, "r²SCAN, half a hole": 0.53, "LAK, whole hole": 0.53}, "least": {"r²SCAN, whole hole": 530.23, "r²SCAN, half a hole": 530.2, "LAK, whole hole": 530.02}, "most": {"r²SCAN, whole hole": 532.61, "r²SCAN, half a hole": 532.45, "LAK, whole hole": 532.58}, "mean_by_the_atom's_neighbours,_or_for_a_hydroxyl's_H_by_its_O's": {"In2Ga (5 values)": {"r²SCAN, whole hole": 531.83, "r²SCAN, half a hole": 531.76, "LAK, whole hole": 531.76}, "In2GaZn (4 values)": {"r²SCAN, whole hole": 531.54, "r²SCAN, half a hole": 531.41, "LAK, whole hole": 531.43}, "In3 (5 values)": {"r²SCAN, whole hole": 531.01, "r²SCAN, half a hole": 530.83, "LAK, whole hole": 530.94}, "In4 (6 values)": {"r²SCAN, whole hole": 531.33, "r²SCAN, half a hole": 531.12, "LAK, whole hole": 531.25}, "InGaZn (4 values)": {"r²SCAN, whole hole": 531.56, "r²SCAN, half a hole": 531.46, "LAK, whole hole": 531.5}}}, "the edge of the most changed O within 4 Å at charge 0, in eV": {"values": 25, "how_many_of_those_are_of_a_form_that": {"relaxes to another structure in HSE06": 2, "is shallow in r²SCAN, and may ionise in a larger cell": 6, "leaves a lasting rearrangement of the film": 3, "lies over another that a wider search found at its site": 1}, "mean": {"r²SCAN, whole hole": 531.5, "r²SCAN, half a hole": 531.27, "LAK, whole hole": 531.45}, "standard_deviation": {"r²SCAN, whole hole": 0.54, "r²SCAN, half a hole": 0.59, "LAK, whole hole": 0.55}, "least": {"r²SCAN, whole hole": 530.68, "LAK, whole hole": 530.55}, "mean_by_the_atom's_neighbours,_or_for_a_hydroxyl's_H_by_its_O's": {"In2Ga (4 values)": {"r²SCAN, whole hole": 531.87, "r²SCAN, half a hole": 531.69, "LAK, whole hole": 531.84}, "In2Zn (3 values)": {"r²SCAN, whole hole": 531.01, "r²SCAN, half a hole": 530.8, "LAK, whole hole": 530.97}, "In3 (3 values)": {"r²SCAN, whole hole": 530.99, "r²SCAN, half a hole": 530.81, "LAK, whole hole": 530.93}, "In3Zn (3 values)": {"r²SCAN, whole hole": 531.08, "r²SCAN, half a hole": 530.78, "LAK, whole hole": 531.0}, "In4 (6 values)": {"r²SCAN, whole hole": 531.29, "r²SCAN, half a hole": 530.98, "LAK, whole hole": 531.24}}}, "the mean energy of the most changed O within 4 Å at charge +2, in eV": {"values": 31, "how_many_of_those_are_of_a_form_that": {"leaves a lasting rearrangement of the film": 14, "lies over another that a wider search found at its site": 5}, "mean": {"r²SCAN, whole hole": 538.32, "r²SCAN, half a hole": 538.46, "LAK, whole hole": 538.29}, "standard_deviation": {"r²SCAN, whole hole": 0.27, "r²SCAN, half a hole": 0.34, "LAK, whole hole": 0.27}, "least": {"r²SCAN, whole hole": 537.85, "r²SCAN, half a hole": 537.91, "LAK, whole hole": 537.84}, "most": {"r²SCAN, whole hole": 538.95, "r²SCAN, half a hole": 539.17, "LAK, whole hole": 538.89}, "mean_by_the_atom's_neighbours,_or_for_a_hydroxyl's_H_by_its_O's": {"In2Ga (5 values)": {"r²SCAN, whole hole": 538.37, "r²SCAN, half a hole": 538.59, "LAK, whole hole": 538.34}, "In2GaZn (4 values)": {"r²SCAN, whole hole": 538.38, "r²SCAN, half a hole": 538.56, "LAK, whole hole": 538.34}, "In3 (5 values)": {"r²SCAN, whole hole": 538.17, "r²SCAN, half a hole": 538.21, "LAK, whole hole": 538.13}, "In4 (6 values)": {"r²SCAN, whole hole": 538.08, "r²SCAN, half a hole": 538.13, "LAK, whole hole": 538.07}, "InGaZn (4 values)": {"r²SCAN, whole hole": 538.63, "r²SCAN, half a hole": 538.84, "LAK, whole hole": 538.57}}}, "the mean energy of the most changed O within 4 Å at charge 0, in eV": {"values": 25, "how_many_of_those_are_of_a_form_that": {"relaxes to another structure in HSE06": 2, "is shallow in r²SCAN, and may ionise in a larger cell": 6, "leaves a lasting rearrangement of the film": 3, "lies over another that a wider search found at its site": 1}, "mean": {"r²SCAN, whole hole": 538.34, "r²SCAN, half a hole": 538.44, "LAK, whole hole": 538.32}, "standard_deviation": {"r²SCAN, whole hole": 0.27, "r²SCAN, half a hole": 0.34, "LAK, whole hole": 0.27}, "mean_by_the_atom's_neighbours,_or_for_a_hydroxyl's_H_by_its_O's": {"In2Ga (4 values)": {"r²SCAN, whole hole": 538.39, "r²SCAN, half a hole": 538.59, "LAK, whole hole": 538.38}, "In2Zn (3 values)": {"r²SCAN, whole hole": 538.4, "r²SCAN, half a hole": 538.45, "LAK, whole hole": 538.35}, "In3 (3 values)": {"r²SCAN, whole hole": 538.29, "r²SCAN, half a hole": 538.28, "LAK, whole hole": 538.27}, "In3Zn (3 values)": {"r²SCAN, whole hole": 538.33, "r²SCAN, half a hole": 538.32, "LAK, whole hole": 538.31}, "In4 (6 values)": {"r²SCAN, whole hole": 538.1, "r²SCAN, half a hole": 538.15, "LAK, whole hole": 538.09}}}}